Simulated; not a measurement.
{"film": "amorphous In–Ga oxide (In:Ga = 2:1)", "defect": "an oxygen vacancy", "method": "Plane-wave PAW DFT in VASP 6.6.1, with the potentials In_d, Ga_d_GW, Zn, O and H, at 450 eV, in a periodic amorphous cell of about 72 metal atoms, made self-consistent at the one k-point (¼, ¼, ¼). Each run begins with a rough one in PBEsol, which in a charged cell gives a BRMIX warning, as it starts from neutral atoms. Every run is a single point at a structure that r²SCAN relaxed in our DFT code, in a cell that a learned potential had quenched. A defect's structure is a minimum from a search about one site. It needn't be the lowest there, nor its charge the stable one. The cell has one defect for about 100 O, and a uniform background cancels any charge. Its O are matched to the perfect film's by the least movement, which also names any vacant site, and a distance from the defect is from the nearest of that site and its H. The O K edge is the absorption of X-rays by one O's 1s electron, in the dipole approximation, as the mean of three polarisations. The cell is made self-consistent, without spin, with a whole 1s electron or half of one taken from that O and from the cell, in the meta-GGA r²SCAN or LAK. With that density held, the empty levels are found at four special k-points. A line's energy is its level, plus the cost in total energy of the whole hole in the same functional, plus one constant for each method, which puts crystalline ZnO's highest peak at 537.6 eV, the median of seven published spectra, which span 1.1 eV. Lines are Gaussians, 1 eV wide at half height, and there are no vibrations or excitations of a second electron. Everything is for 528 to 548 eV. The edge is where the cross-section first reaches 0.25 Mb, the mean energy is weighted by it, and a peak is a maximum that stands out by 3% of the highest. An initial-state shift is the depth of r²SCAN's 1s level with no hole, less the mean in the perfect cell. For that, the levels of the half of the atoms that lie furthest from the defect are aligned with the perfect cell's. The O is the hydroxyl's, or at a vacancy the one within 4 Å whose level the vacancy changes most, up or down. It's compared with the O at the same site of the perfect film. A film's spectrum would be the mean over all its O. The initial-state shifts aren't corrected for the charged defect's periodic images or background. In, Ga and Zn count as bonded to O within 2.65, 2.35 and 2.5 Å, and to H within 2.45, 2.2 and 2.25, and H to O within 1.3.", "film's_making": "The film is modelled by 8 cubic, periodic and stoichiometric cells of 180 atoms, with no surface and no hydrogen of their own. A learned potential cooled each from a melt, at 10 K/ps from 1,900 to 700 K, at no pressure. r²SCAN relaxed the cells to zero pressure, though a cube keeps a shear stress of about 1 GPa, and aged them: it put a vacancy (neutral, and +2) or a proton at each O, or a hydride beside each metal atom, relaxed, undid that and relaxed again, and kept any form that was over 0.04 eV lower with no O–O or metal–metal bond. A wider search can still find lower ones. A sputtered or ALD film isn't made so, and its structure may differ.", "known_errors": "At three sites in r²SCAN with a whole hole, a 3×3×3 mesh in place of the four k-points changed the cross-section by 1% on average, and moved the edge and peaks by at most 0.1 eV, though a faint peak can come or go. No larger cell was tried, and no second code has repeated a spectrum.", "lab_check": "Six measured peaks of crystalline β-Ga₂O₃, In₂O₃ and Mg(OH)₂ were compared with our nearest ones. On the scale that we had fixed beforehand, from the highest peaks of ZnO and MgO, r²SCAN's with a whole hole were 1.0 eV off on average, or 30% of the peaks' spacing, which misses our bar of 15%. That matched different peaks of MgO, so after seeing the spectra we set the scale here on ZnO alone. On it the miss is 0.5 eV (15%) with a whole hole in either functional, which is no fresh test. Half a hole does as well on the oxides, but gives no separate first peak in the hydroxide. The heights weren't checked, and we found no measured spectrum of a film like these or of a defect.", "series": "O K edges: oxygen vacancies in amorphous In–Ga oxide (In:Ga = 2:1)", "cell": {"name": "cell 2, site 104", "atoms_with_no_defect": "In48 Ga24 O108", "side_Å": 13.15, "film's_density_g/cm³": 6.44}, "charge": "+2", "metals_about_the_vacant_site_in_the_perfect_film": "InGa2", "atoms_within_4_Å_of_the_defect_or_described_below,_by_their_numbers_in_this_cell,_xyz_in_Å": "the vacant site: 0.00 0.00 0.00; O 88: 0.01 1.83 0.08; Ga 54: -1.08 1.14 1.44; In 13: -0.91 -1.98 -1.10; Ga 49: 1.54 1.75 -1.13; O 141: 0.60 0.66 2.51; O 157: -0.51 -2.61 1.07; O 158: 2.35 0.12 -1.67; O 110: -2.67 -1.28 -0.39; O 147: 0.18 1.64 -2.54; O 118: 1.09 -2.55 -1.23; O 94: -1.93 -0.28 2.33; O 93: -2.64 1.82 0.34; In 9: -1.43 2.61 -1.33; In 37: 1.58 -2.76 0.79; O 86: -0.66 -1.10 -3.08; In 19: 2.34 1.82 1.93; In 39: 0.24 -1.16 3.40; In 25: 1.16 -0.07 -3.48; O 155: 2.80 2.38 0.07; O 115: -2.65 1.07 -2.45; In 47: -3.86 0.38 -0.80; O 89: -1.46 2.42 2.79", "O": "atom 89", "is": "the most changed O within 4 Å", "neighbours_(and_how_many_O_each_metal_has)": "Ga at 1.90 Å (5 O), Ga at 1.91 Å (4 O), In at 2.25 Å (6 O), In at 2.43 Å (6 O)", "from_the_defect_Å": 3.97, "in_the_perfect_film": "Ga at 2.03 Å (6 O), Ga at 2.03 Å (5 O), In at 2.21 Å (6 O), In at 2.21 Å (6 O)", "moved_from_there_Å": 0.12, "initial-state_shift_in_r²SCAN_eV": 0.4, "of_which_the_change_from_the_perfect_film_eV": 0.58, "absorption_in_the_perfect_film": {"cross-section_in_Mb_at_every_0.5_eV_from_528_eV": {"r²SCAN, whole hole": "0.00 0.00 0.00 0.00 0.00 0.02 0.06 0.13 0.27 0.43 0.59 0.69 0.86 1.10 1.07 0.74 0.54 0.52 0.59 0.69 0.78 0.90 0.94 0.82 0.74 0.75 0.76 0.67 0.56 0.48 0.41 0.38 0.36 0.34 0.32 0.33 0.33 0.32 0.29 0.27 0.27", "r²SCAN, half a hole": "0.00 0.00 0.00 0.00 0.02 0.05 0.10 0.19 0.30 0.43 0.54 0.61 0.82 1.09 1.09 0.81 0.64 0.61 0.66 0.71 0.86 1.04 1.04 0.95 0.93 1.05 1.09 0.94 0.74 0.59 0.53 0.50 0.46 0.42 0.40 0.42 0.42 0.39 0.35 0.33 0.33", "LAK, whole hole": "0.00 0.00 0.00 0.00 0.01 0.02 0.06 0.13 0.27 0.42 0.57 0.68 0.84 1.06 1.04 0.73 0.51 0.48 0.55 0.65 0.74 0.86 0.91 0.79 0.69 0.70 0.75 0.69 0.58 0.49 0.42 0.37 0.36 0.34 0.32 0.32 0.33 0.32 0.29 0.27 0.26"}, "peaks_in_eV_(and_Mb)": {"r²SCAN, whole hole": "534.7 (1.14), 538.8 (0.95), 540.8 (0.77)", "r²SCAN, half a hole": "534.7 (1.14), 538.7 (1.06), 540.8 (1.10)", "LAK, whole hole": "534.7 (1.10), 538.8 (0.92), 541.0 (0.75)"}, "edge_eV": {"r²SCAN, whole hole": 531.94, "r²SCAN, half a hole": 531.79, "LAK, whole hole": 531.94}, "mean_energy_eV": {"r²SCAN, whole hole": 538.71, "r²SCAN, half a hole": 539.05, "LAK, whole hole": 538.74}}, "absorption_with_the_defect": {"cross-section_in_Mb_at_every_0.5_eV_from_528_eV": {"r²SCAN, whole hole": "0.00 0.00 0.00 0.00 0.00 0.00 0.01 0.05 0.16 0.37 0.68 0.95 1.01 0.92 0.82 0.70 0.61 0.62 0.80 0.96 0.96 0.84 0.77 0.76 0.69 0.61 0.58 0.57 0.47 0.36 0.35 0.37 0.38 0.38 0.38 0.37 0.35 0.35 0.35 0.33 0.31", "r²SCAN, half a hole": "0.00 0.00 0.00 0.00 0.00 0.01 0.04 0.10 0.19 0.33 0.52 0.76 0.99 1.08 0.95 0.78 0.67 0.69 0.79 0.94 1.07 1.06 1.00 0.95 0.87 0.82 0.85 0.79 0.60 0.49 0.47 0.47 0.48 0.47 0.45 0.43 0.42 0.42 0.42 0.39 0.36", "LAK, whole hole": "0.00 0.00 0.00 0.00 0.00 0.00 0.01 0.05 0.16 0.38 0.67 0.91 0.97 0.89 0.80 0.68 0.59 0.59 0.75 0.91 0.92 0.80 0.74 0.73 0.66 0.58 0.56 0.58 0.50 0.38 0.35 0.38 0.38 0.37 0.37 0.37 0.35 0.34 0.34 0.33 0.30"}, "peaks_in_eV_(and_Mb)": {"r²SCAN, whole hole": "533.8 (1.01), 537.7 (0.98), 544.4 (0.38)", "r²SCAN, half a hole": "534.4 (1.08), 538.2 (1.08)", "LAK, whole hole": "533.9 (0.98), 537.8 (0.94), 543.7 (0.38)"}, "edge_eV": {"r²SCAN, whole hole": 532.25, "r²SCAN, half a hole": 532.23, "LAK, whole hole": 532.23}, "mean_energy_eV": {"r²SCAN, whole hole": 538.75, "r²SCAN, half a hole": 539.1, "LAK, whole hole": 538.78}}, "change_from_the_perfect_film_eV": {"edge": {"r²SCAN, whole hole": 0.31, "r²SCAN, half a hole": 0.44, "LAK, whole hole": 0.3}, "mean energy": {"r²SCAN, whole hole": 0.04, "r²SCAN, half a hole": 0.05, "LAK, whole hole": 0.04}}, "run_times": ["r²SCAN ground state, with core levels and field gradients, in VASP, 2 runs (179 to 180 atoms): 943 to 988 s each on 16 vCPUs (AMD EPYC, Intel Xeon).", "r²SCAN single point with a core hole, and its absorption at that density, in VASP, 2 runs (179 to 180 atoms): 1,934 to 2,997 s each on 16 vCPUs (AMD EPYC).", "r²SCAN single point with half a core hole, and its absorption at that density, in VASP, 2 runs (179 to 180 atoms): 2,894 to 3,159 s each on 16 vCPUs (AMD EPYC).", "LAK single point with a core hole, and its absorption at that density, in VASP, 2 runs (179 to 180 atoms): 3,565 to 3,626 s each on 16 vCPUs (AMD EPYC).", "LAK ground state, with core levels and field gradients, in VASP, 2 runs (179 to 180 atoms): 890 to 1,067 s each on 16 vCPUs (AMD EPYC, Intel Xeon)."]}